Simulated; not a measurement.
{"formula": "ZrO2", "space_group": "Fm-3m", "property": "the electronic and static permittivities, Born charges and optical vibrations at Γ", "method": {"name": "the dielectric response, starting from the crystal as relaxed in r²SCANh", "program": "our DFT code", "run_in": "r²SCANh", "as_run": ["Our DFT code calculated the response to a field and the vibrations at Γ by perturbation theory in r²SCANh, for the relaxed crystal."], "by_quantity": ["birefringence: r²SCANh, of the electrons alone, at long wavelengths; in size", "refractive index: r²SCANh, of the electrons alone, at long wavelengths"], "in_general": "Perturbation theory gives the electronic permittivity and, except in most magnets, the Born charges. Where it can't take the ground state's functional, another stands in. Harmonic vibrations give the ions' part. Against measurements, r²SCAN's electronic permittivity was typically 5% off (HSE06's 2%), at worst 31% high or 66% low, and the top frequency 3%. Across 120 crystals, r²SCAN's static permittivity was typically 4% off below 20, and 21% above. Our DFT code gives the electrons' response and force constants. A repeat uses VASP. Our own scripts take slopes where runs give only forces or Berry phases, impose symmetry and sum rules, find the modes, and apply Gonze and Lee's formulas.", "caveats": ["Pure ZrO₂ is cubic only when very hot. Cubic crystals measured at room temperature usually hold Y or Ca, with O vacancies. This is the pure oxide."]}, "notes": ["Our DFT code calculated the response to a field and the vibrations at Γ by perturbation theory in r²SCANh, for the relaxed crystal."], "values": {"electronic_permittivity": 5.02, "static_permittivity": 36.6, "refractive_index": 2.24, "birefringence": 0, "lowest_optical_vibration_at_Γ_in_cm⁻¹": 252, "highest_vibration_at_Γ_without_the_longitudinal_shift_in_cm⁻¹": 583, "highest_vibration_at_Γ_with_the_longitudinal_shift_in_cm⁻¹": 681}, "structure": {"cell": {"a": 5.077}, "sites": [["Zr", "4a", 0, 0, 0], ["O", "8c", 0.25, 0.25, 0.25]], "relaxed_in": "r²SCANh", "starting_structure": "a measured one from the Crystallography Open Database"}, "notes_on_the_results": {"notes": ["Electronic permittivity ε∞, with the ions held: 5.02. Well below the gap and above the vibrations, the mean gives a refractive index of 2.240.", "Born charges in e, as means over directions: Zr +5.62, O −2.81.", "Static permittivity, with the ions free and the cell held: 36.6. The ions' part comes from the vibration at 252 cm⁻¹, whose kinetic energy is 74% O and 26% Zr.", "Optical vibrations at Γ, without the longitudinal shift, in cm⁻¹: 252* (×3), 583 (×3). Those marked * are infrared-active. The lowest one's kinetic energy is 74% O and 26% Zr, and the highest one's 100% O. With the field that a long polar wave brings, the highest frequency in any direction is 681 cm⁻¹, and that vibration's kinetic energy is 74% O and 26% Zr."]}, "run_times": {"this_calculation": ["Our DFT code, r²SCANh DFPT Γ-point phonons with their ground state (3 atoms, 7×7×7 k-mesh): 28 s on 16 vCPUs (Intel Xeon).", "Our DFT code, r²SCANh single point (3 atoms, 4×4×4 k-mesh): 2 s on 16 vCPUs (Intel Xeon).", "Our DFT code, r²SCANh DFPT permittivity and Born charges with their ground state, 2 runs (3 atoms): 7 s (4×4×4 k-mesh) and 18 s (7×7×7 k-mesh) on 16 vCPUs.", "Together these used 15 vCPU-minutes."]}}